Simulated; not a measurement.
{"formula": "ScCo6Al5", "space_group": "Cmmm", "property": "surface energy and work function", "of": {"face": "(0 1 0)", "terminations": ["Co2Al2, with Co2Al2 at 2.00 Å beneath it as cut", "ScCo2Al, with Co2Al2 at 2.07 Å beneath it as cut"]}, "method": {"name": "r²SCAN on a slab", "program": "dft", "known_error": "In our r²SCAN tests on four faces of Fe and Ni, work functions were 0.25 to 1.0 eV too low, and Fe's mean surface energy matched measurement; other magnets' are untested."}, "notes": ["The slab was started in the crystal's magnetic order, and no other was tried at the face.", "The surface stress is rough: in our test on one face of a metal, it went from 0.8 to 1.9 N/m with the mesh and the thickness.", "The moments are sizes, for each element's outermost atoms, however deep those lie. Each is within a sphere whose radius is about 0.4 of its atom's shortest bond, so a change in that bond at the face changes the value by that alone.", "The cut breaks 25.6 Co–Al (2.45 to 2.55 Å), 8.5 Co–Co (2.89 Å), 8.5 Sc–Al (2.88 to 2.94 Å), 8.5 Sc–Co (2.56 Å) and 4.3 Al–Al (2.84 Å) bonds per nm², for the two new faces together.", "The slab's two sides differ, so its energy and stress are their means, and any pair of numbers is in the order of the terminations.", "The slab is bare and stoichiometric. A learned potential (PET-OMat) chose its cut and starting positions, from which r²SCAN relaxed it, with its middle held. A reconstruction may have been missed, and no other thickness was tried.", "The remaining notes are on the crystal's structure and ground state.", "r²SCAN puts the magnetic metals Cr, Fe and Co too low in energy beside many of their compounds, so one that has been made can seem unstable, most of all where that element is among its competing phases.", "r²SCAN can give a metal moments that are too large, or that the real one lacks, and can choose the wrong order."], "caution": "The crystal's structure or ground state is in some doubt; see the notes after the results.", "structure": {"cell": {"a": 4.091, "b": 12.275, "c": 5.733}, "sites": [["Sc", "2a", 0, 0, 0], ["Co", "4l", 0, 0.5, 0.2609], ["Co", "8n", 0, 0.1702, 0.2572], ["Al", "2d", 0, 0, 0.5], ["Al", "4i", 0, 0.3314, 0], ["Al", "4j", 0, 0.3347, 0.5]], "relaxed_in": "r²SCAN", "starting_structure": "a calculated one from the Alexandria database", "slab": {"atoms": 48, "thickness_A": 12.3, "surface_cell": {"a": 7.04, "b": 7.04, "gamma": 109.0}}}, "values": {"mean_surface_energy_J_per_m2": 2.18, "work_function_eV": [4.72, 4.06], "mean_tensile_surface_stress_averaged_over_directions_N_per_m": 2.7, "outer_atoms_move_out_from_slab_middle_A": [{"Al": 0.02, "Co": -0.03}, {"Sc": 0.26, "Al": 0.02, "Co": -0.15}], "moment_within_spheres_of_topmost_atoms_μB": [{"Co": 1.2}, {"Co": 0.83}], "their_moment_within_spheres_in_the_crystal_μB": [{"Co": 0.66}, {"Co": 0.64}]}, "ground_state": {"method": "r²SCAN", "program": "dft", "energy_above_hull_meV_per_atom": 21, "magnetic_order": "antiferromagnetic"}, "notes_on_the_results": {"notes": ["The remaining notes are on the crystal's structure and ground state.", "In its magnetic order, a distortion strains the crystal by up to 1.4%, which is averaged out in the structure that is given."]}, "run_times": {"this_property": ["The learned potential PET-OMat, first guess at the structure, which DFT may not use (24 atoms): 7 s on 4 vCPUs (Intel Xeon).", "The learned potential PET-OMat, screening and relaxations of candidate slabs, 4 runs: from 32 s (at most 96 atoms, 1 face) to 6.6 min (at most 96 atoms, 9 faces) on 16 vCPUs, summing to 9.1 min.", "r²SCAN relaxation in a fixed cell, 5 runs (spin-polarised, cell with vacuum): from 4.1 min (48 atoms, 36 k-points, 4 steps) to 17 min (72 atoms, 25 k-points, 8 steps) on 16 vCPUs, summing to 58 min.", "r²SCAN single point, 8 runs (spin-polarised): from 2.0 min (24 atoms, 704 k-points) to 8.0 min (72 atoms, 49 k-points, cell with vacuum) on 16 vCPUs, summing to 40 min.", "Together these used 29 vCPU-hours.", "These runs were for 5 cuts of its faces together."]}}